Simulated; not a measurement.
{"formula": "CdSiAs2", "space_group": "I-42d", "property": "relaxed structure and ground state", "method": {"name": "SCAN", "program": "VASP 6.6.1", "in_general": "The crystal is relaxed with density functional theory in VASP, a plane-wave PAW code, using SCAN, a meta-GGA functional, with spin. DFT starts from a learned potential's guess (PET-MAD or PET-OMat) where that lies near the starting structure, and from the starting structure too where the guess goes far. A few collinear magnetic orders are tried wherever a moment survives, and the relaxation keeps the starting symmetry unless such an order lowers it. All this is at 0 K, for perfectly ordered crystals, without zero-point energy, spin–orbit coupling, a Hubbard U or long-range dispersion forces. VASP gives the energies, forces and stresses, and our own optimiser moves the atoms and the cell, with the stress corrected for the finite cutoff."}, "structure": {"cell": {"a": 5.891, "c": 10.942}, "sites": [["Cd", "4a", 0, 0, 0], ["Si", "4b", 0, 0, 0.5], ["As", "8d", 0.2893, 0.25, 0.125]], "relaxed_in": "SCAN", "starting_structure": "a calculated one from the Materials Project", "before_relaxation": {"space_group": "I-42d", "cell": {"a": 5.915, "c": 10.983}, "sites": [["Cd", "4a", 0, 0, 0], ["Si", "4b", 0, 0, 0.5], ["As", "8d", 0.2907, 0.25, 0.125]]}}, "values": {"volume_Å3_per_atom": 23.73, "density_g_per_cm3": 5.08, "formation_energy_eV_per_atom": -0.174, "band_gap_eV": 1.0, "least_direct_gap_eV": 1.0, "magnetic_order": "none"}, "notes_on_the_results": {"notes": ["Relaxed CdSiAs₂: space group I-42d, 8 atoms in the primitive cell, 23.73 Å³ per atom, 5.08 g/cm³", "Neighbours: Cd has 4 As at 2.64 Å [CdAs₄ tetrahedron, angles 106 to 117°]. Si has 4 As at 2.36 Å [SiAs₄ tetrahedron]. As has 2 Si at 2.36 Å (117° apart) and 2 Cd at 2.64 Å.", "Formation energy: −0.174 eV per atom, from hcp Cd (space group P6_3/mmc), Si (space group Fd-3m) and grey As (space group R-3m).", "Magnetism: no moments survive from a start with parallel spins.", "Band gap (SCAN): 1.00 eV, direct, at Γ."]}, "run_times": {"this_calculation": ["VASP, SCAN single point, 2 runs (8 atoms): 1.8 min (5×5×5 k-mesh) and 1.9 min (3×3×3 k-mesh, spin-polarised, light settings) on 4 vCPUs.", "The learned potential PET-OMat, finite-difference Hessian to precondition DFT's relaxation (8 atoms): 10 s on 4 vCPUs (AMD EPYC).", "VASP, SCAN relaxation (8 atoms, 75 k-points, 3 steps): 2.3 min on 16 vCPUs (AMD EPYC).", "VASP, SCAN single point with band energies (8 atoms, 75 k-points, bands at 49 k-points): 4.7 min on 4 vCPUs (Intel Xeon).", "Together these used 71 vCPU-minutes."]}}